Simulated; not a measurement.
{"formula": "TlMo2O2Cl7", "space_group": "Pmmn", "property": "Bader charges", "method": {"name": "r²SCAN+U+rVV10 (U = 2.7 eV on Mo), with Bader's analysis of the density", "program": "our DFT code", "known_error": "In our tests on over 100 crystals, our DFT code's and VASP's mean charges of an element differed by 0.01 e in the median, and by about 0.3 e at most, in perchlorates, where our DFT code's match a calculation with all the electrons."}, "notes": ["Sites are numbered by element in the order of the structure's list, and are given only where an element's atoms differ by 0.05 e or more.", "A Bader charge is not an oxidation state: in a salt it's usually smaller, and in an alloy it also counts how the atoms share the space.", "Our own script averages the atoms' charges, and gives any maximum of the density on a bond between two like atoms of a non-metal or metalloid to those atoms.", "The values leave out spin–orbit coupling.", "The remaining notes are on the crystal's structure and ground state.", "r²SCAN+U+rVV10 can choose the wrong magnetic order, or give one to a crystal that really has none.", "A U can give moments to a compound with one d electron that really has none, as it does the metal SrVO₃, and VO₂, whose ions really pair."], "caution": "The crystal's structure or ground state is in some doubt; see the notes after the results.", "values": {"mean_charges_e": {"Tl": 0.81, "Mo": 2.26, "O": -0.71, "Cl": -0.56}, "charges_of_unlike_sites_e": {"Cl1": -0.68, "Cl2": -0.54, "Cl3": -0.53}, "mean_basin_volumes_Å3": {"Tl": 30.2, "Mo": 11.5, "O": 16.4, "Cl": 28.4}}, "structure": {"origin_choice": 2, "cell": {"a": 6.894, "b": 9.517, "c": 8.813}, "sites": [["Tl", "2a", 0.25, 0.25, 0.0502], ["Mo", "4e", 0.25, 0.5659, 0.6777], ["O", "4e", 0.25, 0.0075, 0.5076], ["Cl", "2b", 0.25, 0.75, 0.9076], ["Cl", "4f", 0.5097, 0.25, 0.3996], ["Cl", "8g", 0.0085, 0.0559, 0.8061]], "relaxed_in": "r²SCAN+U+rVV10 (U = 2.7 eV on Mo)", "starting_structure": "a calculated one from the Materials Project"}, "ground_state": {"method": "r²SCAN+U+rVV10", "program": "our DFT code", "energy_above_hull_meV_per_atom": 34, "magnetic_order": "antiferromagnetic"}, "notes_on_the_results": {"notes": ["The remaining notes are on the crystal's structure and ground state.", "The gap in r²SCAN+U+rVV10 may be too narrow, but a U on Mo or W can also open a gap in a crystal that is really a metal."]}, "run_times": {"this_property": ["Our DFT code, r²SCAN+U+rVV10 single point with Bader charges (48 atoms, 36 k-points, spin-polarised): 1.9 min on 16 vCPUs (AMD EPYC)."]}}